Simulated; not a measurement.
{"formula": "CuS2", "space_group": "Pnnm", "property": "surface energy and work function", "of": {"face": "(1 0 1)", "termination": "S, with Cu at 0.49 Å beneath it as cut"}, "method": {"name": "r²SCAN on a slab", "program": "dft", "known_error": "In our r²SCAN tests, work functions were 0.2 eV too low on average and up to 0.7 (37 faces of 16 crystals), and five elements' mean surface energies within 21% of measurement; compounds' are untested."}, "notes": ["The surface stress is rough: in our test on one face of a metal, it went from 0.8 to 1.9 N/m with the mesh and the thickness.", "The cut breaks 11.6 Cu–S (2.44 Å) bonds per nm², for the two new faces together.", "The slab is bare and stoichiometric. A learned potential (PET-OMat) chose its cut and starting positions, from which r²SCAN relaxed it. A reconstruction may have been missed, and no other thickness was tried."], "caution": "Some of these results are doubtful; see the notes after them.", "structure": {"cell": {"a": 4.701, "b": 5.824, "c": 3.588}, "sites": [["Cu", "2a", 0, 0, 0], ["S", "4g", 0.1722, 0.3956, 0]], "relaxed_in": "r²SCAN", "starting_structure": "a calculated one from the Materials Project", "slab": {"atoms": 30, "thickness_A": 14.3, "surface_cell": {"a": 5.82, "b": 5.91, "gamma": 90.0}}}, "values": {"surface_energy_J_per_m2": 0.29, "work_function_eV": 5.3, "tensile_surface_stress_averaged_over_directions_N_per_m": 2.2, "outer_atoms_move_out_from_slab_middle_A": {"S": 0.03}}, "ground_state": {"method": "r²SCAN", "program": "dft", "energy_above_hull_meV_per_atom": 7, "magnetic_order": "none"}, "notes_on_the_results": {"notes": ["The atoms of so soft a crystal can stay where the learned potential left them, with forces under the limit, so the outer atoms' moves are unsure."]}, "run_times": {"this_property": ["The learned potential PET-OMat, first guess at the structure, which DFT may not use (6 atoms): 8 s on 4 vCPUs (Intel Xeon).", "The learned potential PET-OMat, screening and relaxations of candidate slabs, 3 runs (at most 112 atoms): from 32 s (1 face) to 6.7 min (14 faces) on 16 vCPUs, summing to 8.3 min.", "r²SCAN relaxation in a fixed cell, 3 runs (cell with vacuum): from 20 s (18 atoms, 77 k-points, 4 steps) to 39 s (18 atoms, 88 k-points, 5 steps) on 16 vCPUs (AMD EPYC), summing to 85 s.", "r²SCAN single point, 6 runs: from 9 s (6 atoms, 2,304 k-points) to 39 s (30 atoms, 100 k-points, cell with vacuum) on 16 vCPUs (AMD EPYC), summing to 2.4 min.", "Together these used 3.2 vCPU-hours.", "These runs were for 3 cuts of its faces together."]}}